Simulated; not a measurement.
{"formula": "TiMnRuSb", "space_group": "F-43m", "property": "infrared spectrum", "method": {"name": "r²SCAN, from the harmonic vibrations at Γ and the Born charges", "program": "dft", "known_error": "In our tests of r²SCAN on 200 measured infrared and Raman lines of 41 crystals, half of the frequencies were within 1.6% and nine in ten within 7%, soft ones worst, but no intensity was compared with a measurement."}, "notes": ["By symmetry, the optical modes are 3T2, seen in both Raman and infrared spectra.", "Only a few kinds of bond are examined in naming a mode's motion, so it may also stretch others.", "The lines are at their harmonic, transverse frequencies. Stability away from Γ wasn't calculated. Intensities are areas, averaged over directions and for a mole of the formula as it's written. A relative one has the largest as 100. Only the main shares of the kinetic energy are given.", "The values leave out spin–orbit coupling."], "caution": "The crystal's structure or ground state is in some doubt; see the notes after the results.", "structure": {"cell": {"a": 6.143}, "sites": [["Ti", "4a", 0, 0, 0], ["Mn", "4c", 0.25, 0.25, 0.25], ["Ru", "4d", 0.75, 0.75, 0.75], ["Sb", "4b", 0.5, 0.5, 0.5]], "relaxed_in": "r²SCAN", "starting_structure": "a calculated one from the Open Quantum Materials Database"}, "values": {"infrared_active_lines": 3, "strongest_line_cm-1": 229, "its_intensity_km_per_mol": 3562, "total_intensity_km_per_mol": 5498, "highest_polar_longitudinal_frequency_cm-1": 336, "lines": [{"frequency_cm-1": 217, "symmetry": "T2", "relative_intensity": 41, "raman_active": true, "kinetic_energy": "Sb 61%, Ru 28%", "motion": "stretches Ru–Sb"}, {"frequency_cm-1": 229, "symmetry": "T2", "relative_intensity": 100, "raman_active": true, "kinetic_energy": "Ti 81%"}, {"frequency_cm-1": 262, "symmetry": "T2", "relative_intensity": 13, "raman_active": true, "kinetic_energy": "Mn 71%, Ru 28%", "motion": "stretches Mn–Sb"}]}, "ground_state": {"method": "r²SCAN", "program": "dft", "energy_above_hull_meV_per_atom": 204, "magnetic_order": "none"}, "notes_on_the_results": {"notes": ["The Born charges, as means over directions and each element's atoms, are 5.83 for Ti, −5.70 for Mn, −5.71 for Ru and 5.58 for Sb. A flat surface's strongest phonon polariton, at which the permittivity is −1, lies at 333 cm⁻¹.", "The remaining notes are on the crystal's structure and ground state.", "In r²SCAN, a gap as narrow as this crystal's is often half the real one, or less."]}, "run_times": {"this_property": ["r²SCAN DFPT Γ-point phonons, permittivity and Born charges with their ground state (4 atoms, 7×7×7 k-mesh, further k-points of its own for the field's response): 55 s on 4 vCPUs (Intel Xeon)."]}}